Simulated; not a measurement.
{"formula": "RbAuPaSe3", "space_group": "Cmcm", "property": "Mössbauer parameters", "of": {"nucleus": "197Au"}, "method": {"name": "r²SCAN+rVV10", "program": "dft", "known_error": "Those of linear gold(I) were 11 to 38% too small, and those of square-planar gold(III) up to 1.9 mm/s off, most of all where the measured one is near zero. These runs use the DFT code's usual PAW data, as the ground state did."}, "notes": ["The hyperfine field rests on the calculated magnetic order, leaves out its orbital and dipolar parts, which can be as large, and isn't given as a value. It has hardly been tested at this nucleus, and may be several times off.", "Spin–orbit coupling is left out, which can move the gradients at and beside Au and Pa. In our tests it moved some heavy elements' by next to nothing, and Bi's in Bi₂Se₃ by over half.", "The gradients are those of the magnetic state, whose order, uneven filling of the orbitals or slight distortion can give a site a gradient or an asymmetry that the structure's symmetry forbids.", "The remaining notes are on the crystal's structure and ground state.", "Few compounds of Pa have been made, so a missing competing phase is likelier than usual.", "A partly filled 5f shell has several states in r²SCAN, and a calculation can end in one that is up to 0.1 eV per atom above the lowest, with another gap and another ranking of the magnetic orders.", "r²SCAN puts the filled 5f levels of protactinium too high and the empty ones too low, so the real gap may be much wider than r²SCAN's.", "With spin–orbit coupling a gap in r²SCAN+rVV10 is usually too narrow, so it needn't be nearer the real one than the gap without.", "r²SCAN+rVV10 can choose the wrong magnetic order, or give one to a crystal that really has none."], "caution": "The crystal's structure or ground state is in some doubt; see the notes after the results.", "structure": {"cell": {"a": 4.225, "b": 14.919, "c": 10.817}, "sites": [["Rb", "4c", 0, 0.2516, 0.25], ["Au", "4c", 0, 0.5435, 0.25], ["Pa", "4a", 0, 0, 0], ["Se", "4c", 0, 0.9323, 0.25], ["Se", "8f", 0, 0.3705, 0.544]], "relaxed_in": "r²SCAN+rVV10", "starting_structure": "a guess, made by putting other elements into another crystal's structure, and relaxing or resizing it with learned potentials"}, "values": {"sites": {"Au": {"isomer_shift_mm_per_s": null, "quadrupole_splitting_mm_per_s": -1.09, "Vzz_1e21_V_per_m2": -10.2, "asymmetry": 0.21, "Vzz_axis": "along c", "contact_hyperfine_field_T": null}}}, "ground_state": {"method": "r²SCAN+rVV10", "program": "dft", "energy_above_hull_meV_per_atom": 48, "magnetic_order": "antiferromagnetic", "kind_of_order_is_decided_in_this_method": false}, "notes_on_the_results": {"notes": ["The parameters are for atoms at rest. Velocities are for the γ ray of 77.3 keV. The splitting has the sign of eQVzz, for the ground level's tabulated quadrupole moment Q of +547 mb (Stone, IAEA, INDC(NDS)-0833, 2021).", "At Au the isomer shift comes out as −0.88 mm/s.", "At Au the calculation gives a contact hyperfine field of zero.", "By Löwdin's projections in the DFT code, Au's d orbitals hold 9.71 electrons, and dxy + dx²−y² − (dxz + dyz)/2 − dz² is +0.07, with z along the axis of Vzz. These counts move charge from anions to cations, so they compare only between sites with like neighbours, and to about 0.03 electron. A positive imbalance makes Vzz more positive, but uneven p orbitals, which aren't counted, often outweigh it.", "The isomer shift is against a source in Pt, from the density at the nucleus by a straight line that is fitted to the measured shifts of 12 sites. It misses those by nearly a fifth of their range, so the shift isn't given as a value.", "The remaining notes are on the crystal's structure and ground state.", "The ground state's moments on protactinium are the spins alone, without the orbital moments that spin–orbit coupling brings. The real moments on protactinium, and their order, may be quite different, or they may vanish.", "The ground state's band edges weren't searched for again with spin–orbit coupling, so its gap with that may be too wide."]}, "run_times": {"this_property": ["r²SCAN+rVV10 single point with electric field gradients (24 atoms, 60 k-points, spin-polarised): 96 s on 16 vCPUs (Intel Xeon).", "r²SCAN+rVV10 single point (24 atoms, 60 k-points, spin-polarised): 23 min on 16 vCPUs (Intel Xeon).", "Together these used 6.6 vCPU-hours."]}}